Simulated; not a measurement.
{"title": "Electromigration barriers: the Zr adatom on Al3Zr(001)", "crystal": {"formula": "Al3Zr", "structure": "D023", "space group": "I4/mmm (139)", "r²SCAN conventional cell's edges in Å, and its angles": [4.002, 4.002, 17.224, 90.0, 90.0, 90.0]}, "face": "An ideal cut, bare and relaxed, with no search for a reconstruction or segregation. It has Al outermost. Of this plane's 4 ideal cuts it's the lowest in r²SCAN, at the exact composition. Those cuts are all between whole layers. A face with only part of its top layer wasn't among them, and can be lower.", "method": "Plane-wave PAW DFT, in a periodic slab of 80 atoms, 8.5 Å thick, with its lowest layers held, about 15 Å of vacuum and a dipole correction, at the perfect crystal's lattice at 0 K, with no spin–orbit coupling or zero-point energy. The learned potential PET-MAD proposed the starting structures, and gives none of the values. Structures and vibrations are r²SCAN's, without spin, with 0.25 eV of Gaussian smearing and k-points about 0.20 Å⁻¹ apart. Energies are single points on an interpolated mesh that is twice as fine, extrapolated from 0.15 eV of smearing to none, each with a search for lower electronic and magnetic states at 0.28 Å⁻¹. PBEsol and RPBE take those structures, scaled to their own volumes of the crystal. The smooth cutoff's middle is 360 eV in r²SCAN and 360 eV in the others. The vibrations of form 2 and the saddle of hop 4 were run separately, in 5 minutes on an H100, and aren't among its listed runs.", "lab_check": "This method missed its lab check. The main method differed from 11 measured barriers of a metal's own adatom, on faces of Al, Cu, Ir, Rh and W, by 22% on average (9 too high), and gave no value for 1 more. Our limit for passing is 20%. Vacancies, formation energies and compounds' faces are unchecked.", "our_tests": "In r²SCAN, on pure metals, larger slabs moved 47 defects' easiest barriers on average by 5% of their mean size (0.29 eV at most, and 8 by over 10%), their formation energies by 10% (0.22 eV, and 22), and 39 activation energies by 4% (0.28 eV, and 7). Denser k-points moved barriers and activation energies by under 1% on average, and δD's prefactor by up to twofold. Compounds' faces weren't tested so. A search can miss a lower form or route. ", "about": "As this defect travels it carries 1 Zr atom with it. A migration barrier is the highest saddle of the lowest route found on which the defect advances without end, over the lowest form that has the same atoms, which needn't lie on that route. How much it carries depends on its number too, so the activation energy adds its formation energy, with atoms taken from or given to the bulk. That is an effective energy at 300 °C, with the chemical potentials that the bulk's single defects set at the exact composition. δD is its number per area in equilibrium, with its vibrations' entropy, times its diffusion coefficient and an atom's volume, on a terrace with no steps or thermal expansion. Neither δD nor the activation energy is given where it forms for under 0.15 eV in this slab, since a face with so cheap a defect wouldn't stay as it was cut. Rates are from classical harmonic transition-state theory, with the forms in equilibrium with each other, and are poor for barriers under about 0.15 eV. All methods use r²SCAN's vibrations of all the free atoms, in which any mode under 1.0 THz counts as that, but for a saddle's unstable one. Diffusion is that of a walk on the listed hops. A hop with no prefactor of its own takes that of r²SCAN's limiting one, and a form with no vibrations of its own takes the entropy of r²SCAN's lowest. The walk's count of parallel paths can be threefold off. The temperatures stand for a working chip, an accelerated test and the hottest step in making its wiring, at zero pressure. The current's force isn't calculated here. Lengths are in Å, volumes in Å³, charges in e and moments in μB. Bader charges are rough, and are left out where the program found their basins unstable. In r²SCAN the Zr adatom on (001) rests at 0 K as Zr on Al's site and Al adatom, which is 1.09 eV lower, and its barrier counts from there.", "search": {"about": "The potential tried the extra atom's hops, alone and in exchange with a neighbour. The defect could have at most two further misplaced atoms or empty sites, within about 5 Å, and no deeper than 1.6 Å. That width left out its displaced neighbours. It sought no saddle over 7 eV. r²SCAN screened the likely hops by single points, and refined the lowest routes by climbing-image elastic bands.", "on the potential": {"forms": 4, "elastic bands": 30}, "in r²SCAN": {"single points": 10, "relaxations": 6, "elastic bands": 6}}, "supercell": [[8.0032, -8.0032, 0.0], [8.0032, 8.0032, 0.0], [0.0, 0.0, 24.0]], "top layers of the clean face, in r²SCAN": {"Al": {"mean Bader charge": -0.11}}, "forms, with energies over each method's lowest": [{"form": 1, "energy, eV": {"r²SCAN": 0.0, "PBEsol": 0.0, "RPBE": 0.0}, "in r²SCAN": {"parts": [{"part": "Zr on Al's site", "site's depth under the top": 0.0, "neighbours": {"Al": "3 at 2.83, 2 at 3.03, 2 at 3.11", "Zr": "1 at 3.15, 1 at 3.40"}}, {"part": "Al adatom", "height over the top": 1.66, "straight beneath": "Zr, 3.8 down", "neighbours": {"Al": "1 at 2.51, 2 at 2.62", "Zr": "1 at 2.83"}}], "the parts' distances from each other, from an antisite's lattice site": [2.83], "structure": {"elements, in order": "Al24Zr8Al40Zr9", "positions": [[2.0008, 0.0, 6.5], [8.0032, -6.0024, 6.5], [2.0008, 2.0008, 8.6445], [6.0024, -4.0016, 6.5], [4.0016, -2.0008, 6.5], [6.0024, -2.0008, 8.6445], [6.0024, 0.0, 6.5], [4.0016, 2.0008, 6.5], [6.0024, 2.0008, 8.6445], [6.0024, 4.0016, 6.5], [12.0048, -2.0008, 6.5], [6.0024, 6.0024, 8.6445], [10.004, -4.0016, 6.5], [8.0032, -2.0008, 6.5], [10.004, -2.0008, 8.6445], [10.004, 0.0, 6.5], [8.0032, 2.0008, 6.5], [10.004, 2.0008, 8.6445], [10.004, 4.0016, 6.5], [8.0032, 6.0024, 6.5], [2.0008, -2.0008, 8.6445], [14.0056, 0.0, 6.5], [12.0048, 2.0008, 6.5], [6.0024, -6.0024, 8.6445], [0.0, 0.0, 8.7611], [4.0016, -4.0016, 8.7611], [4.0016, 0.0, 8.7611], [4.0016, 4.0016, 8.7611], [8.0032, -4.0016, 8.7611], [8.0032, 0.0, 8.7611], [8.0032, 4.0016, 8.7611], [12.0048, 0.0, 8.7611], [8.0032, -6.0057, 10.8081], [1.9868, 0.0054, 10.8104], [1.9735, 2.0298, 13.0268], [2.01, 0.0369, 15.0082], [3.9899, -1.9938, 10.7758], [5.9981, -4.005, 10.7839], [5.9737, -2.0009, 12.9129], [3.9422, -1.9897, 14.9807], [5.8791, -3.9164, 14.9814], [4.003, 1.9954, 10.783], [6.0059, -0.0027, 10.7898], [5.9991, 1.9863, 12.9038], [3.9683, 2.0223, 14.9485], [5.984, -0.0327, 14.9941], [12.0163, -1.9938, 10.7759], [6.0139, 4.0009, 10.7781], [6.0069, 5.9931, 12.9474], [12.0656, -1.9883, 14.9809], [5.9298, 3.9403, 14.9922], [8.0033, -2.0028, 10.7862], [10.0087, -4.0052, 10.784], [10.0331, -2.0006, 12.9129], [8.0022, -2.1118, 15.0341], [10.1278, -3.9143, 14.983], [8.003, 1.9935, 10.7921], [10.0004, -0.0022, 10.7897], [10.007, 1.9866, 12.9033], [8.0036, 1.9748, 15.014], [10.0224, -0.0334, 14.9936], [8.0034, 6.0066, 10.8121], [9.9923, 4.0008, 10.7779], [1.9959, -2.0105, 12.9472], [8.0026, 5.7794, 15.0748], [10.0763, 3.9411, 14.9914], [12.0037, 1.9956, 10.7828], [14.0198, 0.0053, 10.8102], [6.03, -5.9731, 13.0274], [12.0368, 2.0223, 14.9478], [13.996, 0.038, 15.0076], [8.0023, -8.2866, 16.6621], [0.0001, -0.0113, 12.8861], [3.9822, -3.9929, 12.7756], [3.9881, 0.0058, 12.83], [4.021, 4.0104, 12.7759], [8.0037, -3.9815, 12.806], [8.0032, -0.0348, 12.8649], [8.0027, 3.9764, 12.8532], [12.0182, 0.0065, 12.8294], [8.0037, -5.7427, 15.4213]]}}}, {"form": 2, "energy, eV": {"r²SCAN": 0.12, "PBEsol": 0.13, "RPBE": 0.14}, "in r²SCAN": {"parts": [{"part": "Zr on Al's site", "site's depth under the top": 0.0}, {"part": "Al adatom", "height over the top": 1.76, "straight beneath": "Al, 3.5 down", "neighbours": {"Al": "1 at 2.57, 2 at 2.63", "Zr": "1 at 2.80"}}], "the parts' distances from each other, from an antisite's lattice site": [2.82], "its vibrations' entropy over form 1's, in k": 0.7, "its share of these defects at 300 °C": 0.15}}, {"form": 3, "energy, eV": {"r²SCAN": 1.09, "PBEsol": 1.03, "RPBE": 0.97}, "in r²SCAN": {"parts": [{"part": "Zr adatom", "height over the top": 1.81, "straight beneath": "Zr, 4.0 down", "neighbours": {"Al": "4 at 2.72"}}]}}, {"form": 4, "energy, eV": {"r²SCAN": 1.66, "PBEsol": 1.61, "RPBE": 1.5}, "in r²SCAN": {"parts": [{"part": "Zr adatom", "height over the top": 2.0, "straight beneath": "Al, 3.8 down", "neighbours": {"Al": "4 at 2.78"}, "moment": 0.86}]}}], "hops, with energies likewise": [{"hop": 1, "from form": 1, "to form": 2, "moves": ["Al goes 3.18 Å"], "saddle, eV": {"r²SCAN": 1.41, "PBEsol": 1.29, "RPBE": 1.28}}, {"hop": 2, "from form": 4, "to form": 2, "moves": ["Al goes 2.71 Å, from Al's site to off the sites", "Zr goes 2.38 Å, from off the sites to Al's site", "Al swings aside and back"], "saddle, eV": {"r²SCAN": 2.06, "PBEsol": 2.06, "RPBE": 1.88}, "r²SCAN Vineyard prefactor from form 1, THz": 9.2}, {"hop": 3, "from form": 2, "to form": 3, "moves": ["Al goes 2.79 Å, from off the sites to Al's site", "Zr goes 2.46 Å, from Al's site to off the sites"], "saddle, eV": {"r²SCAN": 2.12, "PBEsol": 2.16, "RPBE": 1.92}, "r²SCAN Vineyard prefactor from form 1, THz": 4.6}, {"hop": 4, "from form": 3, "to form": 1, "moves": ["Al goes 2.73 Å, from Al's site to off the sites", "Zr goes 2.22 Å, from off the sites to Al's site"], "saddle, eV": {"r²SCAN": 2.18, "PBEsol": 2.13, "RPBE": 1.96}, "r²SCAN Vineyard prefactor from form 1, THz": 20.0}], "directions": {"in any direction": {"the hops in one period of r²SCAN's route, each in some orientation and sense": [2, 1, 1, 2], "limiting hop": {"r²SCAN": 2, "PBEsol": 2, "RPBE": 2}, "migration barrier, eV": {"r²SCAN": 2.06, "PBEsol": 2.06, "RPBE": 1.88, "spread": "0.18 eV, or 9% of their mean size"}, "each method's limiting saddle over the plain Zr adatom on (001), eV": {"r²SCAN": 0.96, "PBEsol": 1.03, "RPBE": 0.91}, "activation energy, with its formation, eV": {"r²SCAN": 2.98, "PBEsol": 3.24, "RPBE": 2.72, "spread": "0.52 eV, or 17% of their mean size"}, "rates": {"r²SCAN unstable mode, i THz": 1.3, "r²SCAN Vineyard prefactor from form 1, in the fixed cell, THz": 9.2, "log10 of the passages over one such saddle each way, per second, over the number of defects in the lowest form": {"100 °C": {"r²SCAN": -14.8, "PBEsol": -14.9, "RPBE": -12.5, "spread": 2.4}, "300 °C": {"r²SCAN": -5.1, "PBEsol": -5.2, "RPBE": -3.6, "spread": 1.6}, "400 °C": {"r²SCAN": -2.4, "PBEsol": -2.5, "RPBE": -1.1, "spread": 1.4}}}, "log10 of the defect's own diffusion coefficient at 300 °C, in cm²/s": {"r²SCAN": -20.7, "PBEsol": -20.7, "RPBE": -19.1}, "log10 of δD, in cm³/s": {"100 °C": {"r²SCAN": -50.5, "PBEsol": -53.9, "RPBE": -46.9, "spread": 7.0}, "300 °C": {"r²SCAN": -36.4, "PBEsol": -38.6, "RPBE": -34.0, "spread": 4.6}, "400 °C": {"r²SCAN": -32.4, "PBEsol": -34.3, "RPBE": -30.4, "spread": 3.9}}, "limiting saddle, in r²SCAN": {"moving atoms": [{"element": "Al", "off the straight line": 0.69, "neighbours": {"Al": "2 at 2.55, 1 at 2.61, 1 at 2.76", "Zr": "1 at 2.72, 2 at 3.19"}}, {"element": "Zr", "off the straight line": 0.07, "neighbours": {"Al": "2 at 2.67, 1 at 2.72, 1 at 2.93, 1 at 3.10"}}, {"element": "Al", "off the straight line": 0.05, "neighbours": {"Al": "1 at 2.76, 2 at 2.79, 1 at 2.89, 1 at 2.97, 2 at 3.14", "Zr": "2 at 2.93"}}], "structure": {"elements, in order": "Al24Zr8Al40Zr9", "positions": [[2.0008, 0.0, 6.5], [8.0032, -6.0024, 6.5], [2.0008, 2.0008, 8.6445], [6.0024, -4.0016, 6.5], [4.0016, -2.0008, 6.5], [6.0024, -2.0008, 8.6445], [6.0024, 0.0, 6.5], [4.0016, 2.0008, 6.5], [6.0024, 2.0008, 8.6445], [6.0024, 4.0016, 6.5], [12.0048, -2.0008, 6.5], [6.0024, 6.0024, 8.6445], [10.004, -4.0016, 6.5], [8.0032, -2.0008, 6.5], [10.004, -2.0008, 8.6445], [10.004, 0.0, 6.5], [8.0032, 2.0008, 6.5], [10.004, 2.0008, 8.6445], [10.004, 4.0016, 6.5], [8.0032, 6.0024, 6.5], [2.0008, -2.0008, 8.6445], [14.0056, 0.0, 6.5], [12.0048, 2.0008, 6.5], [6.0024, -6.0024, 8.6445], [0.0, 0.0, 8.7611], [4.0016, -4.0016, 8.7611], [4.0016, 0.0, 8.7611], [4.0016, 4.0016, 8.7611], [8.0032, -4.0016, 8.7611], [8.0032, 0.0, 8.7611], [8.0032, 4.0016, 8.7611], [12.0048, 0.0, 8.7611], [8.0275, -6.0024, 10.8417], [1.9847, 0.0118, 10.837], [2.018, 2.0008, 13.2169], [6.7591, -6.002, 15.1669], [2.1094, -0.2503, 15.0743], [4.0025, -1.9995, 10.7806], [6.0197, -3.9879, 10.7931], [6.0197, -1.9855, 12.877], [3.9779, -2.017, 14.9431], [5.9861, -3.5729, 15.1679], [3.9803, 2.0008, 10.802], [5.9987, -0.0025, 10.7713], [5.9933, 2.0008, 12.8941], [3.9838, 2.0009, 15.1584], [6.0066, 0.0333, 14.9334], [12.0057, -2.0021, 10.7805], [5.9987, 4.0041, 10.7713], [6.0196, 5.9872, 12.8769], [11.9813, -1.9845, 14.943], [6.0065, 3.9684, 14.9334], [8.0103, -2.0191, 10.8047], [9.9879, -4.0134, 10.837], [9.9987, -1.9904, 12.8939], [8.0655, -1.8574, 14.9836], [10.1128, -3.7513, 15.0743], [8.0011, 2.0008, 10.7625], [10.0064, -0.0105, 10.7675], [10.0084, 2.0008, 12.8594], [8.0124, 2.0008, 14.9521], [10.0259, 0.0473, 14.9475], [8.0103, 6.0207, 10.8047], [10.0064, 4.0122, 10.7675], [1.9955, -2.0112, 12.894], [8.0652, 5.8594, 14.9836], [10.0258, 3.9544, 14.9475], [11.9854, 2.0008, 10.7565], [14.0229, -0.0137, 10.793], [5.947, -6.0025, 12.6829], [12.0133, 2.0007, 14.9357], [13.989, -0.4277, 15.1671], [-0.019, 0.0271, 12.98], [3.9949, -3.9917, 12.8005], [4.0267, -0.0135, 12.8095], [4.0267, 4.0152, 12.8094], [7.9842, -4.0287, 12.9801], [8.0081, 0.0283, 12.7778], [8.008, 3.9734, 12.7779], [11.998, -0.0099, 12.8002], [1.2569, 2.0009, 16.2253]]}}}}, "for reference, copper's adatom on (111), calculated alike": {"migration barrier, eV": {"r²SCAN": 0.05, "PBEsol": 0.05, "RPBE": 0.05}, "activation energy, with its formation, eV": {"r²SCAN": 0.94, "PBEsol": 0.99, "RPBE": 0.75}}, "doubts": ["Some of these results are doubtful; see the notes after them."], "notes_on_the_results": {"doubts": ["The search found other magnetic states, lower by up to 0.04 eV in r²SCAN. Their energies are used, but their structures weren't relaxed again. r²SCAN tends to overstate metals' magnetism.", "In r²SCAN the Al adatom on (001) forms for under 0.15 eV, so in equilibrium this face wouldn't stay as it was cut."]}, "run_times": ["r²SCAN relaxation of the crystal, and its stresses in each functional, in the DFT code (8 atoms): 140 s on 16 vCPUs (AMD EPYC).", "r²SCAN relaxation of the clean face in the DFT code (10 atoms): 14 s on 16 vCPUs (Intel Xeon).", "r²SCAN relaxation, 5 runs (80 to 81 atoms): 20 to 127 s each on 16 vCPUs (AMD EPYC, AMD EPYC 9755, Intel Xeon).", "r²SCAN single point, with a search for lower electronic states, in the DFT code, 4 runs (80 to 81 atoms): 225 to 647 s each on 16 vCPUs (AMD EPYC, Intel Xeon).", "PBEsol single point, with a search for lower electronic states, in the DFT code, 5 runs (80 to 81 atoms): 112 to 230 s each on 16 vCPUs (AMD EPYC, Intel Xeon).", "RPBE single point, with a search for lower electronic states, in the DFT code, 4 runs (80 to 81 atoms): 124 to 231 s each on 16 vCPUs (AMD EPYC, Intel Xeon).", "r²SCAN vibrations in the DFT code (80 atoms): 298 s on 16 vCPUs (Intel Xeon).", "search for forms and paths on a learned potential (81 atoms): 368 s on 16 vCPUs (AMD EPYC).", "r²SCAN single points on proposed structures in the DFT code, 2 runs (81 atoms): 89 to 178 s each on 16 vCPUs (Intel Xeon).", "r²SCAN climbing-image elastic band in the DFT code, 4 runs (81 atoms): 416 to 672 s each on 16 vCPUs (AMD EPYC, Intel Xeon).", "r²SCAN relaxation, 2 runs (81 atoms): 8 to 15 s each on one H100.", "r²SCAN climbing-image elastic band in the DFT code, 2 runs (81 atoms): 28 s each on one H100.", "RPBE single point, with a search for lower electronic states, in the DFT code, 5 runs (81 atoms): 13 to 27 s each on one H100.", "PBEsol single point, with a search for lower electronic states, in the DFT code, 4 runs (81 atoms): 13 to 19 s each on one H100.", "r²SCAN single point, with a search for lower electronic states, in the DFT code, 5 runs (81 atoms): 19 to 41 s each on one H100.", "r²SCAN vibrations, for some of the atoms, in the DFT code, 8 runs (81 atoms): 61 to 84 s each on one H100."]}